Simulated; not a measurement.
{"formula": "Ba3SnP3", "space_group": "P2_1/c", "property": "vacancy", "of": {"defect": "P vacancy", "site": ["P", "4e", 0.3407, 0.0314, 0.0806], "charge": 0}, "method": {"name": "r²SCAN+rVV10 supercell, relaxed in a fixed cell", "program": "dft", "known_error": "In 25 pure metals the vacancy's energy was 0.3 eV from the measured one on average and up to 1.1 eV off, and five vacancies other than O's in compounds with a gap were 0.2 to 1.1 eV too low; no alloy or metallic compound was checked, and of magnetic compounds only two oxides, whose O vacancies were 0.3 and 0.9 eV too high."}, "notes": ["It is in a supercell of 84 atoms that repeats every 12.7 Å.", "In the compound the chemical potential of P is at most its element's, and wherever it is lower, the vacancy costs less by as much.", "Only the neutral defect was calculated, though in a crystal with a gap a charged one may cost less.", "An element's sites are numbered in the order in which the structure lists them.", "The values leave out spin–orbit coupling."], "caution": "The crystal's structure or ground state is in some doubt; see the notes after the results.", "values": {"formation_energy_with_its_atom_put_in_its_element_eV": 2.01, "the_same_with_no_atom_moved_eV": 2.42, "element_as": "black P (space group Cmce; measured enthalpies usually start from red P or else from white P, which lies higher)", "change_of_net_moment_muB": 1.0}, "structure": {"cell": {"a": 8.819, "b": 12.697, "c": 8.625, "beta": 114.23}, "sites": [["Ba", "4e", 0.0001, 0.1648, 0.0088], ["Ba", "4e", 0.2321, 0.5696, 0.2016], ["Ba", "4e", 0.4396, 0.2053, 0.821], ["Sn", "4e", 0.3354, 0.5062, 0.8616], ["P", "4e", 0.1664, 0.1322, 0.433], ["P", "4e", 0.2574, 0.6972, 0.8749], ["P", "4e", 0.3407, 0.0314, 0.0806]], "relaxed_in": "r²SCAN+rVV10", "starting_structure": "a calculated one from the Materials Project"}, "ground_state": {"method": "r²SCAN+rVV10", "program": "dft", "energy_above_hull_meV_per_atom": 0, "magnetic_order": "none"}, "notes_on_the_results": {"notes": ["Of the sites that DFT relaxed, the cheapest is P3.", "Relaxing moves the nearest atom, Sn, by 0.50 Å inwards.", "The crystal's gap in r²SCAN+rVV10 is 1.03 eV, and the vacancy leaves 1.0 electrons in it, about 0.7 eV above the valence band.", "A learned potential (PET-OMat) gave DFT its first guesses, and found no other low minimum by pushing the atoms around this vacancy. From the undistorted crystal, DFT reached the same energy. Also relaxed: P1, 0.25 eV higher (its largest move is Sn's 0.70 Å and its highest filled level lies about 0.6 eV above the valence band); P2, 0.30 eV higher (its largest move is Sn's 0.39 Å and its highest filled level lies about 1.0 eV above the valence band).", "The remaining notes are on the crystal's structure and ground state.", "At its size, the gap in r²SCAN+rVV10 is typically 20 to 40% too narrow, by our tests, and can be under half the real one."]}, "run_times": {"this_property": ["The learned potential PET-OMat, relaxations of a supercell with a vacancy (83 atoms, 3 defect positions): 51 s on 16 vCPUs (AMD EPYC).", "r²SCAN+rVV10 relaxation in a fixed cell, 11 runs (4 k-points): from 51 s (83 atoms, 4 steps) to 1.7 min (83 atoms, spin-polarised, 4 steps) on 16 vCPUs (AMD EPYC), summing to 15 min.", "r²SCAN+rVV10 single point, 17 runs: from 13 s (28 atoms, 24 k-points) to 1.9 min (83 atoms, 4 k-points, spin-polarised) on 16 vCPUs, summing to 19 min.", "r²SCAN+rVV10 single point (28 atoms, 12 k-points): 21 s on 4 vCPUs (AMD EPYC).", "Together these used 9.3 vCPU-hours.", "Its runs, timed or not, include those on the perfect crystal, but not any shared ones behind its element's energy."]}}